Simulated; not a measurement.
{"film": "amorphous Nb₂O₅", "guest": "Bi", "charge": "+3", "method": "Plane-wave PAW DFT in our DFT code, at Γ, in fixed periodic cells with one added atom of the guest. Many starts were proposed by a learned potential, and r²SCAN found every structure here, with a cutoff of 330 eV, coarse grids and a held total spin. Energies are single points at those structures, with a free spin and the program's search for lower electronic states, in r²SCAN, r²SCAN+rVV10 and PBEsol at 570 eV, and in HSE06 and DD-PBE0 at 510 eV. (The cutoffs are smooth, and the program's warnings quote their upper ends, 10% higher.) Another method may prefer another site, spin or path than r²SCAN's. DD-PBE0 is PBE0 with 1/ε∞ of exact exchange, here 0.21. A full shell with a wide gap was tested for a magnetic state only in r²SCAN. There is no spin–orbit coupling, and no thermal or zero-point term. A cell's highest filled and lowest empty Kohn–Sham levels are given where they lie at the guest, shifted for its images, which can put them outside the gap.", "cells": "The film is modelled by 6 periodic cells, with no surface, which were chosen from 8 for a low energy and a wide gap. First the learned potential PET-MAD-S 1.6 quenched them from the melt at a median rate of about 60 K/ps, with springs to keep hot anions from pairing. r²SCAN, in an earlier build of our DFT code, then aged each by keeping whichever of over 100 local disturbances lowered it, and r²SCAN+rVV10 relaxed it to zero stress. This record uses 2 of them.", "check_against_measurements": "This film and charge haven't been checked. In the method's main check, which it missed, singly charged ions' barriers in SiO₂ and As₂Se₃ were about a quarter too low. Six looser comparisons were from 56% too low to 31% too high, and four disputed or doubtful measurements were missed by factors of 2 to 9.", "known_errors": "Cells' barriers scatter by a median 21% of their mean. A missed chain leaves a barrier too high, and a missed site too low. Searched twice as hard from another seed, 11 barriers under 2.8 eV moved by a mean of 7% (37% at worst). Higher ones are usually too high: 11 moved by a mean of 12% (39% at worst), mostly downwards. The RPA, at r²SCAN's structures, differed from 113 full shells' barriers by a mean of 4%, and VASP's r²SCAN from 14 barriers by 1%. In cells four times as large, 9 barriers at charge +1 moved by a mean of 1.4%, and 3 other saddles weren't found again. Real films have rarer and deeper traps, and other defects, than a few small cells do.", "film_alone": {"atoms_in_a_cell": {"Nb": 30, "O": 75}, "density_g_per_cm3": 4.68, "r²SCAN_permittivity_at_Γ_as_a_median_of_three_cells": {"static": 28.26, "optical": 4.8}, "gap_at_Γ_eV": {"r²SCAN": 3.12, "r²SCAN+rVV10": 3.12, "PBEsol": 2.72, "HSE06": 4.12, "DD-PBE0": 4.53}}, "definitions": "A cell's barrier is the highest top on the lowest chain of hops found that takes the guest from its lowest site to a site at least 10 Å away, and counts from the lowest site. The search, in r²SCAN, pulled the guest from the low sites in many directions, ran elastic bands between some of them, converged the saddles that mattered, and relaxed to both sides of each. The other methods were run only at the first site and r²SCAN's one or two highest tops, so they can miss their own highest. It's that atom's own barrier, with no field and no other defect. The charge is the whole cell's, and the barrier has no correction for its images. The film's strain energy is that of its atoms as they stand, with the guest taken away, over the untouched film. Its lasting change compares the last site with the first, each emptied and relaxed. Two of the film's atoms count as bonded up to 0.33 Å over their covalent radii's sum, unless both are Si, Ge, B or P and they share two or more N, O or C neighbours. A bond is listed as broken or made only if their distance also changes by over 0.5 Å, and a metal's contacts with metals, Si or Ge aren't listed.", "this_charge's_mean_energy_over_the_stablest_at_mid-gap_eV": {"r²SCAN": 0.0, "HSE06": 0.0}, "mean_barrier_eV": {"r²SCAN": 3.11, "r²SCAN+rVV10": 3.08, "PBEsol": 2.61, "HSE06": 3.08, "DD-PBE0": 3.08}, "methods_spread_percent_of_r²SCAN's": 16, "methods_agree_on_the_cells'_order": true, "rates": {"about": "log₁₀ of the rate a second of such a move, from each method's mean barrier, with an assumed prefactor of 10¹³ a second, no field, and the film and the charge unchanged. An error of 0.2 eV is 1.5 powers of ten at 400 °C.", "100 °C": {"r²SCAN": -29.0, "r²SCAN+rVV10": -28.6, "PBEsol": -22.3, "HSE06": -28.6, "DD-PBE0": -28.6, "r²SCAN's_slowest_and_fastest_cells": [-32.6, -25.5]}, "400 °C": {"r²SCAN": -10.3, "r²SCAN+rVV10": -10.1, "PBEsol": -6.5, "HSE06": -10.1, "DD-PBE0": -10.1, "r²SCAN's_slowest_and_fastest_cells": [-12.3, -8.3]}}, "by_cell": {"cell 1": {"search": "11 paths that a learned potential proposed, 359 pulls and 15 bands met 143 sites and 37 converged saddles, in 14,637 force calls, of which the last 4,750 gained little or nothing.", "barrier_eV": {"r²SCAN": 3.38, "r²SCAN+rVV10": 3.36, "PBEsol": 2.86, "HSE06": 3.28, "DD-PBE0": 3.28}, "r²SCAN": {"lowest_site": {"film's_bonds_changed": {"broken": {"Nb–O": 2}, "made": {"Nb–O": 1}}, "neighbours_Å": "O 2.12, O 2.21, O 2.28, O 2.51, O 2.71", "guest's_Bader_charge_e": 2.06, "cell's_moment_μB": 0, "film's_strain_energy_eV": 3.32, "atoms_within_3.6_Å_of_the_guest_xyz": "O 1.83 -0.77 -0.74; O 1.22 1.84 -0.01; O -0.24 0.93 -2.07; O -0.18 -2.42 -0.65; O -0.83 -1.73 1.92; O -2.30 0.81 1.72; O -0.02 0.54 3.04; Nb 0.49 2.72 -1.65; Nb 1.35 -2.43 -1.84; O -1.13 3.10 -0.62"}, "highest_top": {"distance_from_the_lowest_site_Å": 5.5, "film's_bonds_changed_since_then": {"broken": {"Nb–O": 2}, "made": {"Nb–O": 2}}, "neighbours_Å": "O 2.20, O 2.24, O 2.34, O 2.47, O 2.47, O 2.52, O 2.53", "guest's_Bader_charge_e": 2.01, "cell's_moment_μB": 0, "highest_filled_level": {"over_the_film's_valence_edge_eV": -0.2, "share_on_the_guest": 0.13}, "film's_strain_energy_eV": 4.28, "atoms_within_3.6_Å_of_the_guest_xyz": "O -0.47 -1.92 0.97; O 0.10 2.18 0.49; O -0.03 -1.43 -1.85; O 0.42 1.22 -2.11; O 1.43 -0.22 2.01; O -2.28 -0.75 -0.77; O -0.85 0.66 2.29; Nb -1.12 -2.61 -0.75; Nb 0.96 1.74 2.37; Nb -0.21 2.83 -1.34; O -2.13 2.08 -1.45; Nb 1.12 -2.10 2.46; Nb 0.54 -0.26 -3.47"}, "hops": [{"top_eV": 2.48, "neighbours_at_the_top_Å": "O 2.07, O 2.16, O 2.21, O 2.57, O 2.66", "next_site_eV": 1.12, "neighbours_there_Å": "O 2.20, O 2.26, O 2.36, O 2.41, O 2.45, O 2.58", "guest_moves_Å": 5.0, "film's_largest_move_Å": 1.1, "lesser_sites_passed": 6}, {"top_eV": 2.64, "neighbours_at_the_top_Å": "O 2.17, O 2.19, O 2.28, O 2.28, O 2.60, O 2.61", "next_site_eV": 0.91, "neighbours_there_Å": "O 2.26, O 2.30, O 2.34, O 2.38, O 2.43, O 2.44, O 2.64", "guest_moves_Å": 3.0, "film's_largest_move_Å": 0.4}, {"top_eV": 2.02, "neighbours_at_the_top_Å": "O 2.14, O 2.26, O 2.36, O 2.39, O 2.43, O 2.72", "next_site_eV": 1.16, "neighbours_there_Å": "O 2.22, O 2.28, O 2.30, O 2.41, O 2.45, O 2.58", "guest_moves_Å": 4.5, "film's_largest_move_Å": 0.9, "lesser_sites_passed": 2}, {"top_eV": 3.38, "neighbours_at_the_top_Å": "O 2.20, O 2.24, O 2.34, O 2.47, O 2.47, O 2.52, O 2.53", "next_site_eV": 1.65, "neighbours_there_Å": "O 2.28, O 2.29, O 2.32, O 2.35, O 2.42, O 2.56, O 2.68", "guest_moves_Å": 3.9, "film's_largest_move_Å": 0.7, "lesser_sites_passed": 1}, {"top_eV": 2.68, "neighbours_at_the_top_Å": "O 2.25, O 2.31, O 2.33, O 2.34, O 2.38, O 2.47, O 2.65", "next_site_eV": 0.46, "neighbours_there_Å": "O 2.08, O 2.09, O 2.27, O 2.37, O 2.74", "guest_moves_Å": 4.7, "film's_largest_move_Å": 2.2, "lesser_sites_passed": 3}, {"top_eV": 1.26, "neighbours_at_the_top_Å": "O 2.06, O 2.20, O 2.25, O 2.71", "next_site_eV": 1.18, "neighbours_there_Å": "O 2.11, O 2.18, O 2.40, O 2.47, O 2.66", "guest_moves_Å": 1.6, "film's_largest_move_Å": 0.8}], "film's_bonds_changed_at_the_end": {"broken": {"Nb–O": 4}, "made": {"Nb–O": 5}}, "lasting_change_in_the_film_eV": 1.29}}, "cell 2": {"search": "9 paths that a learned potential proposed, 191 pulls and 8 bands met 109 sites and 39 converged saddles, in 10,769 force calls, of which the last 5,056 gained little or nothing.", "barrier_eV": {"r²SCAN": 2.85, "r²SCAN+rVV10": 2.8, "PBEsol": 2.36, "HSE06": 2.89, "DD-PBE0": 2.88}, "r²SCAN": {"lowest_site": {"film's_bonds_changed": {"broken": {"Nb–O": 8}, "made": {"Nb–O": 4}}, "neighbours_Å": "O 2.09, O 2.15, O 2.42, O 2.48, O 2.62", "guest's_Bader_charge_e": 2.1, "cell's_moment_μB": 0, "film's_strain_energy_eV": 3.1, "atoms_within_3.6_Å_of_the_guest_xyz": "O -1.99 -0.03 -0.64; O 0.18 -1.28 -1.71; O 0.02 -1.94 1.44; O -1.20 1.38 1.67; O 0.62 1.53 -2.02; O -0.84 2.95 -0.47; O 1.26 2.47 1.41; O 2.61 -1.87 0.53; O 3.08 -0.04 -1.74"}, "highest_top": {"distance_from_the_lowest_site_Å": 7.1, "film's_bonds_changed_since_then": {"broken": {"Nb–O": 5}, "made": {"Nb–O": 9}}, "neighbours_Å": "O 2.18, O 2.22, O 2.39, O 2.42, O 2.43, O 2.45, O 2.47", "guest's_Bader_charge_e": 2.01, "cell's_moment_μB": 0, "highest_filled_level": {"over_the_film's_valence_edge_eV": -0.07, "share_on_the_guest": 0.15}, "film's_strain_energy_eV": 4.63, "atoms_within_3.6_Å_of_the_guest_xyz": "O 0.08 -1.75 -1.31; O -1.93 1.00 -0.46; O -1.78 -1.50 0.56; O 2.40 -0.25 -0.12; O 1.18 0.77 -1.98; O 0.58 2.38 -0.07; O 0.85 -1.93 1.30; Nb -0.38 -2.90 0.04; O 2.22 1.08 1.77; Nb 2.45 1.81 -0.34; Nb -1.30 2.96 -0.24; Nb -3.27 -0.44 -0.14; Nb 2.68 -1.23 1.50; O -1.22 2.56 1.82"}, "hops": [{"top_eV": 2.7, "neighbours_at_the_top_Å": "O 2.04, O 2.38, O 2.38, O 2.38", "next_site_eV": 1.02, "neighbours_there_Å": "O 2.11, O 2.14, O 2.23, O 2.52", "guest_moves_Å": 0.8, "film's_largest_move_Å": 3.3}, {"top_eV": 1.4, "neighbours_at_the_top_Å": "O 2.10, O 2.16, O 2.24, O 2.48", "next_site_eV": 0.47, "neighbours_there_Å": "O 2.20, O 2.22, O 2.33, O 2.41, O 2.49", "guest_moves_Å": 0.1, "film's_largest_move_Å": 1.4, "lesser_sites_passed": 2}, {"top_eV": 1.96, "neighbours_at_the_top_Å": "O 2.24, O 2.27, O 2.30, O 2.38, O 2.51", "next_site_eV": 1.63, "neighbours_there_Å": "O 2.27, O 2.34, O 2.35, O 2.36, O 2.43, O 2.48, O 2.59", "guest_moves_Å": 3.2, "film's_largest_move_Å": 1.2, "lesser_sites_passed": 3}, {"top_eV": 2.12, "neighbours_at_the_top_Å": "O 2.16, O 2.26, O 2.31, O 2.35, O 2.53, O 2.58", "next_site_eV": 1.45, "neighbours_there_Å": "O 2.13, O 2.16, O 2.33, O 2.38, O 2.58, O 2.65", "guest_moves_Å": 2.7, "film's_largest_move_Å": 1.2, "lesser_sites_passed": 1}, {"top_eV": 2.85, "neighbours_at_the_top_Å": "O 2.18, O 2.22, O 2.39, O 2.42, O 2.43, O 2.45, O 2.47", "next_site_eV": 0.98, "neighbours_there_Å": "O 2.25, O 2.26, O 2.26, O 2.34, O 2.51, O 2.74", "guest_moves_Å": 3.6, "film's_largest_move_Å": 1.5, "lesser_sites_passed": 2}, {"top_eV": 2.72, "neighbours_at_the_top_Å": "O 2.16, O 2.24, O 2.48, O 2.58, O 2.62, O 2.66", "next_site_eV": 1.3, "neighbours_there_Å": "O 2.22, O 2.31, O 2.36, O 2.40, O 2.46, O 2.47, O 2.63", "guest_moves_Å": 4.5, "film's_largest_move_Å": 1.0, "lesser_sites_passed": 1}], "film's_bonds_changed_at_the_end": {"broken": {"Nb–O": 5}, "made": {"Nb–O": 10}}, "lasting_change_in_the_film_eV": -0.61}}}, "doubts": ["Some of these results are doubtful; see the notes after them."], "notes_on_the_results": {"doubts": ["In cell 1 the guest leaves the film damaged, so a lower way probably exists, which may be a collective one.", "In cell 1 a clearly lower chain goes 9.5 Å, so the barrier depends much on the distance that is asked."]}, "run_times": ["further relaxations at one charge, in r²SCAN at the searches' cutoff, in our DFT code, 2 runs (106 atoms): 93 to 111 s each on one H100.", "a stretch of the search for hops, in r²SCAN at the searches' cutoff, in our DFT code, 5 runs (106 atoms): 348 to 619 s each on one H100.", "searches for saddles and their ends with a learned potential, and not DFT, 4 runs (106 atoms): 452 to 682 s each on one shared H100.", "saddles from proposed paths, in r²SCAN at the searches' cutoff, in our DFT code, 2 runs (106 atoms): 181 to 184 s each on one H100.", "bands that could complete a lower chain, in r²SCAN at the searches' cutoff, in our DFT code, 2 runs (106 atoms): 27 to 61 s each on one H100.", "single points in r²SCAN, with the search for lower states, in our DFT code, 8 runs (105 to 106 atoms): 81 to 770 s each on 8 vCPUs (AMD EPYC 9755).", "single points in r²SCAN, then r²SCAN+rVV10, then PBEsol, with the search for lower states, in our DFT code, 5 runs (106 atoms): 168 to 190 s each on 8 vCPUs (AMD EPYC 9755).", "single points in HSE06, then DD-PBE0, with the search for lower states, in our DFT code, 5 runs (106 atoms): 16 to 24 s each on one H100.", "relaxations of the film with the guest taken out, in r²SCAN at the searches' cutoff, in our DFT code, 2 runs (105 atoms): 402 to 485 s each on 4 vCPUs (AMD EPYC 9755)."]}